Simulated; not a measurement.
{"formula": "BaSi2O5", "space_group": "Pnma", "property": "point defect", "of": {"defect": "Al on Si's site"}, "method": {"name": "r²SCAN supercell at one k-point, searched from several starting structures in PBEsol, relaxed in VASP, given its energies by single points in our DFT code, corrected for its size, and set against HSE06's band edges", "program": "VASP 6.6.1 for the supercells' structures, with our DFT code for their energies, our DFT code for the band edges and the permittivity, and pydefect 0.10.1 for the correction", "known_error": "Twenty-four acceptors' levels were 0.26 eV from measured ones on average, and mostly too deep; formation energies were 0.5 eV off for Schottky and Frenkel pairs, nearly all in halides, and a like calculation of neutral oxygen vacancies was 0.8 eV off. All those tests but the oxygen vacancies' had VASP's energies for the supercells, and not our DFT code's. The cells weren't relaxed again in our DFT code, which would usually change the energies only slightly. A capture's relaxation and emission peak are more sensitive to that."}, "notes": ["Charges from +1 to −1 were calculated, in a supercell of 128 atoms whose images lie 12.0 Å apart. There, at one mean-value k-point, away from Γ, VASP relaxed nine defect structures with PBEsol, and then, with r²SCAN, the best at each charge that the defect held. A relaxation stops, often at its first step in the second functional, once it is predicted to gain under 4 meV more in the first or 8 meV in the second, and that gain is counted. One that runs out of steps may have up to 50 meV left. The size correction (after Kumagai and Oba) uses a static permittivity of 6.4 to 8.4 by axis.", "The remaining notes are on the crystal's structure and ground state.", "The gap in r²SCAN is typically 20 to 30% too narrow, by our tests."], "structure": {"cell": {"a": 13.56, "b": 7.699, "c": 4.632}, "sites": [["Ba", "4c", 0.0437, 0.25, 0.2155], ["Si", "8d", 0.1834, 0.5481, 0.6378], ["O", "4c", 0.3383, 0.25, 0.0446], ["O", "8d", 0.0865, 0.0374, 0.7618], ["O", "8d", 0.219, 0.0541, 0.3458]], "relaxed_in": "r²SCAN", "starting_structure": "a measured one from the Crystallography Open Database"}, "values": {"host_band_gap_eV": 6.6, "stable_charges": [1, 0, -1], "transition_levels": [{"charges": "+1/0", "above_valence_band_eV": 0.24, "below_conduction_band_eV": 6.36}, {"charges": "0/-1", "above_valence_band_eV": 1.67, "below_conduction_band_eV": 4.93}], "formation_energy_with_fermi_level_at_valence_band_top_eV": {"+1": null, "0": 2.27, "-1": 3.94}, "formation_energy_with_fermi_level_in_mid_gap_eV": 0.64, "growth_for_these_energies": {"favours_the_defect": "most", "chemical_potentials_from_elements_at_0_K_eV": {"Al": -6.95, "Si": -6.99}, "in_equilibrium_with": ["O₂ gas at 1000 K and 1 bar", "solid Ba₂Si₃O₈ from the Materials Project", "solid BaAl₂Si₂O₈ from the Materials Project"]}, "unpaired_electrons": {"+1": null, "0": 1, "-1": 0}, "capture_of_a_carrier": {"charge_before": 0, "captures": "electron", "zero_phonon_line_eV": 4.93, "relaxation_energy_eV": 1.5, "mean_phonon_energy_meV": 60, "huang_rhys_factor": null, "classical_barrier_to_nonradiative_capture_eV": null, "emission_peak_if_radiative_eV": 3.43, "emission_width_at_300_K_eV": 0.78}}, "ground_state": {"method": "r²SCAN", "program": "our DFT code", "energy_above_hull_meV_per_atom": 0, "magnetic_order": "none"}, "notes_on_the_results": {"notes": ["Aligned by the mean electrostatic potential, HSE06's valence-band top lies 0.82 eV below r²SCAN's, and its conduction-band bottom 0.31 eV above r²SCAN's, whose gap is 5.47 eV with the supercell's settings. Unless it is said below, a deep level stays put while those edges move, so its depth changes by that edge's shift.", "The formation energies and levels are from single points in our DFT code with r²SCAN, at the same k-point, on the structures that VASP relaxed: the perfect cell's and the defect's at charges of +1, 0 and −1. The elements' energies are our DFT code's too, as the chemical potentials are. The structures, the spins, the orbitals that decide which states count and the relaxation that follows a capture are VASP's. So are r²SCAN's own gap and band edges above, and the energy by which the perfect crystal traps a carrier, which therefore compares only roughly with the energies here.", "At a charge of −1, it has 4 O at 1.71 to 1.75 Å, where Si had 4 O at 1.58 to 1.64 Å. At a charge of 0, with one unpaired electron and 79% of the atoms' spin on one O, it has 4 O at 1.72 to 1.79 Å, where Si had 4 O at 1.58 to 1.64 Å. At a charge of +1, it has 5 O at 1.70 to 1.90 Å, where Si had 4 O at 1.58 to 1.64 Å, and lies 0.9 Å off the site, and one O atom has moved 1.5 Å off its site.", "At a charge of 0 the defect can capture an electron from the conduction-band bottom, which frees 4.93 eV. The atoms then move, by 5.2 amu^½ Å in mass-weighted distance, and give 1.50 eV to phonons, so the emission peaks at 3.43 eV. Of that relaxation, 0.39 eV is the correction for the cell's size, mostly for the ions' polarisation beyond it. The motion and its forces are only those within the cell. By the forces that set off that motion, the phonons' mean energy is 60 meV. That makes the band 0.71 eV wide at half its height in the cold, and 0.78 eV at 300 K. The classical barrier to capture and the Huang–Rhys factor are too sensitive to the small forces that were left on the initial structure to be given. Any error in HSE06's gap passes into these energies. Stiff modes rule the phonons' mean energy, so a Huang–Rhys factor made from it would be a lower bound. In our tests in GaN, this method's emission peaks were 0.15 to 0.9 eV too low.", "O₂ is taken as no richer than at 1000 K and 1 bar, and all else is at 0 K. With the Fermi level less than 2.66 eV below the conduction-band bottom its energy is below zero, so it would form until it had pushed the Fermi level back.", "The level (+1/0) lies inside r²SCAN's own valence band, and would leave the gap if it moved with that edge to HSE06's. By this method, the last hole at a charge of +1 is bound hardly more deeply, if at all, than one that traps itself in the perfect crystal, which gains 1.07 eV with its self-interaction avoided. So it may belong or pass to the host, and that charge may not be stable. This Al has no valence electron left to give once the defect's charge is −1, so at +1 the further holes are on the host's atoms, some of which may have formed a new bond. Only the nearest neighbours are listed, so longer bonds may be left out. HSE06 often makes so wide a gap too narrow, by a few tenths of an eV or, in the widest, by over 2 eV, so levels may lie further from one edge or both than is given, and one just inside the true gap may be missed. The edges' error also passes into the formation energies of charged states, and of those with a shallow or localised carrier.", "With two or more holes, this defect may have a lower structure than the search found, since two O atoms can then bond, and not every pair was tried. So the values that this is likeliest to change aren't given, and the others are for the structures that were found."]}, "run_times": {"this_property": ["Our DFT code, r²SCAN single point, 5 runs: from 16 s (32 atoms, 24 k-points) to 6.2 min (128 atoms, 1 k-point, spin-polarised) on 4 vCPUs, summing to 11 min.", "Our DFT code, HSE06 single point with band energies (32 atoms, 18 k-points, bands at 1 k-point): 2.4 min on 16 vCPUs (AMD EPYC).", "Our DFT code, r²SCAN single point with band energies (32 atoms, 48 k-points, bands at 4 k-points): 11 s on 16 vCPUs (AMD EPYC).", "Our DFT code, r²SCAN DFPT Γ-point phonons, permittivity and Born charges with their ground state (32 atoms, 24 k-points, further k-points of its own for the field's response): 73 s on 16 vCPUs (AMD EPYC).", "pydefect, finite-size charge corrections, 10 runs: 2 to 5 s each on 4 vCPUs, summing to 31 s.", "Its runs, timed or not, include those on the perfect crystal, and any on an element, but not those behind its hull of competing phases."]}}